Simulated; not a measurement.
{"formula": "AgCuZnF6", "space_group": "P-31c", "property": "infrared spectrum", "method": {"name": "r²SCAN, from the harmonic vibrations at Γ and the Born charges, with those charges from Berry phases, and with the electronic permittivity in HSE06", "program": "dft", "known_error": "In our tests of r²SCAN on 200 measured infrared and Raman lines of 41 crystals, half of the frequencies were within 1.6% and nine in ten within 7%, soft ones worst, but no intensity was compared with a measurement; none of those tests was on a magnet."}, "notes": ["In our tests HSE06's electronic permittivity was 5% below the measured one in MnO, and 7 to 25% below PBEsol+U's in four oxides.", "By symmetry, the optical modes are 3A1g + 8Eg, seen in Raman spectra alone; 5A2u + 9Eu, seen in infrared spectra alone; and 4A1u + 5A2g, seen in neither.", "Only a few kinds of bond are examined in naming a mode's motion, so it may also stretch others.", "The lines are at their harmonic, transverse frequencies. Stability away from Γ wasn't calculated. Intensities are areas, averaged over directions and for a mole of the formula as it's written. A relative one has the largest as 100, and is null where symmetry forbids the line. Brackets give the direction of the field that is absorbed. Only the main shares of the kinetic energy are given.", "The remaining notes are on the crystal's structure and ground state.", "r²SCAN can choose the wrong magnetic order, or give one to a crystal that really has none."], "caution": "The crystal's structure or ground state is in some doubt; see the notes after the results.", "structure": {"cell": {"a": 5.212, "c": 9.855}, "sites": [["Ag", "2b", 0, 0, 0], ["Cu", "2c", "1/3", "2/3", 0.25], ["Zn", "2d", "2/3", "1/3", 0.25], ["F", "12i", 0.0158, 0.3693, 0.1423]], "relaxed_in": "r²SCAN", "starting_structure": "a calculated one from the Alexandria database"}, "values": {"infrared_active_lines": 14, "strongest_line_cm-1": 360, "its_intensity_km_per_mol": 1156, "total_intensity_km_per_mol": 2486, "highest_polar_longitudinal_frequency_cm-1": 486, "lines": [{"frequency_cm-1": 48, "symmetry": "Eg", "relative_intensity": null, "raman_active": true, "kinetic_energy": "F 49%, Zn 27%, Cu 24%"}, {"frequency_cm-1": 83, "symmetry": "A2g", "relative_intensity": null, "raman_active": false, "kinetic_energy": "F 53%, Zn 25%, Cu 22%"}, {"frequency_cm-1": 90, "symmetry": "Eu (⊥ c)", "relative_intensity": 2, "raman_active": false, "kinetic_energy": "Ag 91%"}, {"frequency_cm-1": 95, "symmetry": "A2u (∥ c)", "relative_intensity": 8, "raman_active": false, "kinetic_energy": "F 51%, Ag 28%"}, {"frequency_cm-1": 119, "symmetry": "Eu (⊥ c)", "relative_intensity": 11, "raman_active": false, "kinetic_energy": "Ag 60%, F 28%"}, {"frequency_cm-1": 122, "symmetry": "A2g", "relative_intensity": null, "raman_active": false, "kinetic_energy": "Zn 57%, Cu 24%, F 20%"}, {"frequency_cm-1": 123, "symmetry": "A1u", "relative_intensity": null, "raman_active": false, "kinetic_energy": "Ag 98%"}, {"frequency_cm-1": 134, "symmetry": "A2u (∥ c)", "relative_intensity": 0, "raman_active": false, "kinetic_energy": "Zn 57%, Ag 25%"}, {"frequency_cm-1": 135, "symmetry": "Eu (⊥ c)", "relative_intensity": 3, "raman_active": false, "kinetic_energy": "F 76%"}, {"frequency_cm-1": 138, "symmetry": "Eg", "relative_intensity": null, "raman_active": true, "kinetic_energy": "F 96%"}, {"frequency_cm-1": 201, "symmetry": "Eu (⊥ c)", "relative_intensity": 11, "raman_active": false, "kinetic_energy": "F 75%, Zn 24%"}, {"frequency_cm-1": 205, "symmetry": "A2g", "relative_intensity": null, "raman_active": false, "kinetic_energy": "F 82%, Cu 18%"}, {"frequency_cm-1": 206, "symmetry": "Eg", "relative_intensity": null, "raman_active": true, "kinetic_energy": "F 70%, Zn 30%"}, {"frequency_cm-1": 212, "symmetry": "A1u", "relative_intensity": null, "raman_active": false, "kinetic_energy": "F 99%"}, {"frequency_cm-1": 216, "symmetry": "A1g", "relative_intensity": null, "raman_active": true, "kinetic_energy": "F 100%"}, {"frequency_cm-1": 219, "symmetry": "A2u (∥ c)", "relative_intensity": 0, "raman_active": false, "kinetic_energy": "F 58%, Cu 25%, Ag 17%"}, {"frequency_cm-1": 231, "symmetry": "Eg", "relative_intensity": null, "raman_active": true, "kinetic_energy": "F 81%", "motion": "stretches Zn–F"}, {"frequency_cm-1": 249, "symmetry": "Eu (⊥ c)", "relative_intensity": 0, "raman_active": false, "kinetic_energy": "F 35%, Cu 34%, Zn 28%"}, {"frequency_cm-1": 253, "symmetry": "Eg", "relative_intensity": null, "raman_active": true, "kinetic_energy": "F 58%, Cu 32%"}, {"frequency_cm-1": 259, "symmetry": "Eu (⊥ c)", "relative_intensity": 13, "raman_active": false, "kinetic_energy": "F 97%", "motion": "stretches Zn–F"}, {"frequency_cm-1": 289, "symmetry": "Eg", "relative_intensity": null, "raman_active": true, "kinetic_energy": "F 98%", "motion": "stretches Cu–F"}, {"frequency_cm-1": 319, "symmetry": "A2u (∥ c)", "relative_intensity": 5, "raman_active": false, "kinetic_energy": "F 81%, Zn 15%", "motion": "stretches Zn–F"}, {"frequency_cm-1": 322, "symmetry": "Eu (⊥ c)", "relative_intensity": 2, "raman_active": false, "kinetic_energy": "F 99%", "motion": "stretches Cu–F"}, {"frequency_cm-1": 326, "symmetry": "A2g", "relative_intensity": null, "raman_active": false, "kinetic_energy": "F 79%, Zn 17%", "motion": "stretches Zn–F"}, {"frequency_cm-1": 357, "symmetry": "Eg", "relative_intensity": null, "raman_active": true, "kinetic_energy": "F 79%", "motion": "stretches Zn–F"}, {"frequency_cm-1": 360, "symmetry": "Eu (⊥ c)", "relative_intensity": 100, "raman_active": false, "kinetic_energy": "F 74%, Cu 16%", "motion": "stretches Zn–F"}, {"frequency_cm-1": 401, "symmetry": "A1g", "relative_intensity": null, "raman_active": true, "kinetic_energy": "F 100%"}, {"frequency_cm-1": 403, "symmetry": "A1u", "relative_intensity": null, "raman_active": false, "kinetic_energy": "F 99%", "motion": "stretches Cu–F"}, {"frequency_cm-1": 417, "symmetry": "A1g", "relative_intensity": null, "raman_active": true, "kinetic_energy": "F 100%", "motion": "stretches Zn–F and Cu–F"}, {"frequency_cm-1": 419, "symmetry": "A1u", "relative_intensity": null, "raman_active": false, "kinetic_energy": "F 100%", "motion": "stretches Zn–F"}, {"frequency_cm-1": 441, "symmetry": "Eg", "relative_intensity": null, "raman_active": true, "kinetic_energy": "F 70%, Cu 29%", "motion": "stretches Cu–F"}, {"frequency_cm-1": 445, "symmetry": "A2u (∥ c)", "relative_intensity": 30, "raman_active": false, "kinetic_energy": "F 67%, Cu 32%", "motion": "stretches Cu–F"}, {"frequency_cm-1": 459, "symmetry": "A2g", "relative_intensity": null, "raman_active": false, "kinetic_energy": "F 66%, Cu 33%", "motion": "stretches Cu–F"}, {"frequency_cm-1": 459, "symmetry": "Eu (⊥ c)", "relative_intensity": 28, "raman_active": false, "kinetic_energy": "F 76%, Cu 22%", "motion": "stretches Cu–F"}]}, "ground_state": {"method": "r²SCAN", "program": "dft", "energy_above_hull_meV_per_atom": 17, "magnetic_order": "antiferromagnetic"}, "notes_on_the_results": {"notes": ["The Born charges, as means over directions and each element's atoms, are 1.19 for Ag, 2.37 for Cu, 2.34 for Zn and −0.98 for F. A line's dipole needn't follow from the mean Born charges, since their principal values run from 1.67 to 2.71 for Cu, from 0.98 to 3.02 for Zn and from −2.28 to −0.22 for F.", "The remaining notes are on the crystal's structure and ground state.", "Without a U, the gap in r²SCAN of a compound with moments on an open d shell can be several times too narrow."]}, "run_times": {"this_property": ["r²SCAN finite-difference Γ-point phonons with their ground state (18 atoms, 196 k-points, spin-polarised): 9.9 min on 16 vCPUs (Intel Xeon).", "r²SCAN single point with Berry-phase polarisation, 10 runs (18 atoms, 196 k-points, spin-polarised): 23 to 92 s each on 16 vCPUs (Intel Xeon), summing to 11 min.", "HSE06 single point (18 atoms, 48 k-points, spin-polarised): 63 s on 16 vCPUs (AMD EPYC).", "HSE06 DFPT permittivity and Born charges with their ground state (18 atoms, 48 k-points, further k-points of its own for the field's response, spin-polarised): 6.7 min on 32 vCPUs (Intel Xeon).", "Together these used 9.5 vCPU-hours."]}}